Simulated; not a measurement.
{"material": "amorphous Dy₀.₈Hf₀.₂O₁.₆ on 4H-SiC", "family": "amorphous insulators on GaN and silicon carbide", "design": {"channel": "4H-SiC", "host": "Dy", "guest": "Hf", "share": 0.2, "nitrogen": 0}, "what": "one periodic stack of partly crystallised Dy₀.₈Hf₀.₂O₁.₆ and 4H-SiC(0001), with two interfaces", "formula": "Dy28Hf7C120H24O68Si120", "method": "Quenched from the melt with the learned potential PET-MAD, and partly relaxed in r²SCAN (our DFT code) with the channel's inner planes held. The barriers use this stack's line-up, HSE06 edges for the channel, and dielectric-dependent PBE0 edges for the vibrating glass. The channel is two mirrored halves, whose backs are capped with hydrogen and face each other across a gap.", "check_against_measurements": {"summary": "Barriers for holes were compared with 18 photoemission values from three groups, mostly of simple oxides on GaN. A change of insulator within one group's values was 0.63 eV off, against 1.03 eV for predicting no change, but among the metal oxides alone it was hardly better than predicting no change. Barriers for electrons failed the same check (1.6 eV off, no better than no change), and oxynitrides, the interface's own dipole and the other properties are unchecked.", "properties": {"barrier for holes": {"bar": "missed, with an error in a change of 0.63 eV, where 0.5 was allowed and predicting no change gives 1.03", "least_change_taken_as_resolved": "0.65 eV"}}, "failed": {"barrier for electrons": "an error in a change of 1.63 eV, against a bar of 0.50 and 1.60 for predicting no change"}}, "known_limit": "Against 12 measured cases on GaN and SiC, ten of this method's conduction edges were within about 0.8 eV, as often high as low. MgO's was about 3 eV too low, and that of an oxide of Al and Ti 1.5 eV too high. So a change in the barrier for electrons between insulators was no better than predicting none. Where our DFT code holds a lanthanide's 4f shell in the core, it uses pslibrary's PAW files with an added f projector. That projector was set by agreement with VASP, so a repeat in VASP isn't wholly independent.", "caveats": ["The learned potential treated Dy as Y. DFT has Dy with its 4f shell in the core, so the edges leave out any 4f levels.", "By our own rule, a cell is partly crystallised if its cations' strongest Bragg peak is over half a perfect crystal's. Glassy ones have 0.15 to 0.4 of it, and some lie between.", "The hybrid's gaps of these glasses can miss those of real films by about 2 eV either way. Silica's is 9.9 eV against a measured 8.9 (Afanas'ev and Stesmans, 2000), and MgO's barriers on GaN are 2.3 eV for holes and 0.1 for electrons, against a measured 1.2 and 2.8 (Supardan and colleagues, 2019)."], "caution": "Some of these results are doubtful; see the notes after them.", "quench_ps": 13.8, "partly_crystallised": true, "strongest_bragg_peak_of_the_cations": 0.558, "barriers_ev": {"electrons": 0.019, "holes": 2.357}, "r2scan_gap_at_one_k_point_ev": 2.631, "largest_force_left_ev_angstrom": 0.092, "structure_from_learned_potential": {"lattice_angstrom": [[9.228, 5.328, 0.0], [-9.228, 5.328, 0.0], [0.0, 0.0, 44.408]], "sites_fractional": [["Si", 0.9962, 0.4968, 0.6188], ["Si", 0.1656, 0.8331, 0.6171], ["Si", 0.9956, 0.9995, 0.6169], ["Si", 0.1682, 0.3337, 0.6166], ["Si", 0.3313, 0.6661, 0.6156], ["Si", 0.3293, 0.1642, 0.6166], ["Si", 0.5, 0.5013, 0.6174], ["Si", 0.6651, 0.8355, 0.6164], ["Si", 0.4949, 0.9958, 0.6182], ["Si", 0.6667, 0.3312, 0.6182], ["Si", 0.8348, 0.6678, 0.6186], ["Si", 0.8316, 0.1654, 0.6164], ["C", 0.1626, 0.6643, 0.6034], ["C", 0.3318, 0.9992, 0.603], ["C", 0.1645, 0.1662, 0.6027], ["C", 0.3342, 0.4999, 0.6026], ["C", 0.4978, 0.8328, 0.6025], ["C", 0.499, 0.3332, 0.604], ["C", 0.6673, 0.6672, 0.604], ["C", 0.8311, 0.9999, 0.6022], ["C", 0.6633, 0.1637, 0.6036], ["C", 0.8322, 0.4998, 0.604], ["C", 0.9988, 0.833, 0.6033], ["C", 0.0001, 0.3333, 0.6035], ["Si", 0.1653, 0.666, 0.5606], ["Si", 0.3332, 0.9998, 0.5605], ["Si", 0.1662, 0.1665, 0.5603], ["Si", 0.3337, 0.4999, 0.5602], ["Si", 0.4998, 0.8337, 0.5602], ["Si", 0.5, 0.3335, 0.5608], ["Si", 0.667, 0.6666, 0.5608], ["Si", 0.8329, 0.0, 0.5601], ["Si", 0.6657, 0.1659, 0.5608], ["Si", 0.8333, 0.5002, 0.561], ["Si", 0.9996, 0.833, 0.5607], ["Si", 0.0, 0.3336, 0.5606], ["C", 0.1667, 0.5, 0.5464], ["C", 0.3333, 0.8333, 0.5464], ["C", 0.1667, 1.0, 0.5464], ["C", 0.3333, 0.3333, 0.5464], ["C", 0.5, 0.6667, 0.5464], ["C", 0.5, 0.1667, 0.5464], ["C", 0.6667, 0.5, 0.5464], ["C", 0.8333, 0.8333, 0.5464], ["C", 0.6667, 1.0, 0.5464], ["C", 0.8333, 0.3333, 0.5464], ["C", 0.0, 0.6667, 0.5464], ["C", 0.0, 0.1667, 0.5464], ["Si", 0.1667, 0.5, 0.5037], ["Si", 0.3333, 0.8333, 0.5037], ["Si", 0.1667, 1.0, 0.5037], ["Si", 0.3333, 0.3333, 0.5037], ["Si", 0.5, 0.6667, 0.5037], ["Si", 0.5, 0.1667, 0.5037], ["Si", 0.6667, 0.5, 0.5037], ["Si", 0.8333, 0.8333, 0.5037], ["Si", 0.6667, 1.0, 0.5037], ["Si", 0.8333, 0.3333, 0.5037], ["Si", 0.0, 0.6667, 0.5037], ["Si", 0.0, 0.1667, 0.5037], ["C", 0.1667, 0.6667, 0.4895], ["C", 0.3333, 0.0, 0.4895], ["C", 0.1667, 0.1667, 0.4895], ["C", 0.3333, 0.5, 0.4895], ["C", 0.5, 0.8333, 0.4895], ["C", 0.5, 0.3333, 0.4895], ["C", 0.6667, 0.6667, 0.4895], ["C", 0.8333, 0.0, 0.4895], ["C", 0.6667, 0.1667, 0.4895], ["C", 0.8333, 0.5, 0.4895], ["C", 0.0, 0.8333, 0.4895], ["C", 0.0, 0.3333, 0.4895], ["Si", 0.1667, 0.6667, 0.447], ["Si", 0.3333, 0.0, 0.447], ["Si", 0.1667, 0.1667, 0.447], ["Si", 0.3333, 0.5, 0.447], ["Si", 0.5, 0.8333, 0.447], ["Si", 0.5, 0.3333, 0.447], ["Si", 0.6667, 0.6667, 0.447], ["Si", 0.8333, 0.0, 0.447], ["Si", 0.6667, 0.1667, 0.447], ["Si", 0.8333, 0.5, 0.447], ["Si", 0.0, 0.8333, 0.447], ["Si", 0.0, 0.3333, 0.447], ["C", 1.0, 0.5, 0.433], ["C", 0.1667, 0.8333, 0.433], ["C", 0.0, 0.0, 0.433], ["C", 0.1667, 0.3333, 0.433], ["C", 0.3333, 0.6667, 0.433], ["C", 0.3333, 0.1667, 0.433], ["C", 0.5, 0.5, 0.433], ["C", 0.6667, 0.8333, 0.433], ["C", 0.5, 1.0, 0.433], ["C", 0.6667, 0.3333, 0.433], ["C", 0.8333, 0.6667, 0.433], ["C", 0.8333, 0.1667, 0.433], ["Si", 1.0, 0.5, 0.3903], ["Si", 0.1667, 0.8333, 0.3903], ["Si", 0.0, 0.0, 0.3903], ["Si", 0.1667, 0.3333, 0.3903], ["Si", 0.3333, 0.6667, 0.3903], ["Si", 0.3333, 0.1667, 0.3903], ["Si", 0.5, 0.5, 0.3903], ["Si", 0.6667, 0.8333, 0.3903], ["Si", 0.5, 1.0, 0.3903], ["Si", 0.6667, 0.3333, 0.3903], ["Si", 0.8333, 0.6667, 0.3903], ["Si", 0.8333, 0.1667, 0.3903], ["C", 0.1667, 0.6667, 0.3761], ["C", 0.3333, 0.0, 0.3761], ["C", 0.1667, 0.1667, 0.3761], ["C", 0.3333, 0.5, 0.3761], ["C", 0.5, 0.8333, 0.3761], ["C", 0.5, 0.3333, 0.3761], ["C", 0.6667, 0.6667, 0.3761], ["C", 0.8333, 0.0, 0.3761], ["C", 0.6667, 0.1667, 0.3761], ["C", 0.8333, 0.5, 0.3761], ["C", 0.0, 0.8333, 0.3761], ["C", 0.0, 0.3333, 0.3761], ["H", 0.1667, 0.6667, 0.352], ["H", 0.3333, 0.0, 0.352], ["H", 0.1667, 0.1667, 0.352], ["H", 0.3333, 0.5, 0.352], ["H", 0.5, 0.8333, 0.352], ["H", 0.5, 0.3333, 0.352], ["H", 0.6667, 0.6667, 0.352], ["H", 0.8333, 0.0, 0.352], ["H", 0.6667, 0.1667, 0.352], ["H", 0.8333, 0.5, 0.352], ["H", 0.0, 0.8333, 0.352], ["H", 0.0, 0.3333, 0.352], ["Si", 0.0074, 0.5035, 0.0006], ["Si", 0.1654, 0.8356, 0.9984], ["Si", 0.9967, 0.0034, 0.9987], ["Si", 0.1598, 0.3299, 0.9993], ["Si", 0.3366, 0.6783, 0.9998], ["Si", 0.3326, 0.1675, 0.9995], ["Si", 0.4947, 0.5, 0.9982], ["Si", 0.6685, 0.8314, 0.9997], ["Si", 0.4989, 0.0095, 0.0012], ["Si", 0.6719, 0.3367, 0.0009], ["Si", 0.8333, 0.6641, 0.9977], ["Si", 0.8281, 0.1661, 0.001], ["C", 0.1691, 0.6724, 0.0144], ["C", 0.33, 0.0014, 0.0145], ["C", 0.1658, 0.1674, 0.0134], ["C", 0.3292, 0.5018, 0.0124], ["C", 0.5048, 0.8411, 0.0137], ["C", 0.5006, 0.3357, 0.0129], ["C", 0.6651, 0.663, 0.013], ["C", 0.8318, 0.0002, 0.0141], ["C", 0.6663, 0.17, 0.0156], ["C", 0.8378, 0.503, 0.0138], ["C", 0.9967, 0.8345, 0.0123], ["C", 0.9977, 0.332, 0.0145], ["Si", 0.1672, 0.668, 0.0566], ["Si", 0.3323, 0.9999, 0.0567], ["Si", 0.1664, 0.1666, 0.0563], ["Si", 0.3324, 0.5002, 0.056], ["Si", 0.501, 0.8348, 0.0565], ["Si", 0.5, 0.334, 0.0562], ["Si", 0.6665, 0.6656, 0.0561], ["Si", 0.8331, 0.9997, 0.0566], ["Si", 0.6666, 0.1672, 0.0574], ["Si", 0.8343, 0.501, 0.0565], ["Si", 0.9991, 0.8334, 0.0557], ["Si", 0.9998, 0.3331, 0.0568], ["C", 0.1667, 0.5, 0.0708], ["C", 0.3333, 0.8333, 0.0708], ["C", 0.1667, 1.0, 0.0708], ["C", 0.3333, 0.3333, 0.0708], ["C", 0.5, 0.6667, 0.0708], ["C", 0.5, 0.1667, 0.0708], ["C", 0.6667, 0.5, 0.0708], ["C", 0.8333, 0.8333, 0.0708], ["C", 0.6667, 1.0, 0.0708], ["C", 0.8333, 0.3333, 0.0708], ["C", 0.0, 0.6667, 0.0708], ["C", 0.0, 0.1667, 0.0708], ["Si", 0.1667, 0.5, 0.1134], ["Si", 0.3333, 0.8333, 0.1134], ["Si", 0.1667, 1.0, 0.1134], ["Si", 0.3333, 0.3333, 0.1134], ["Si", 0.5, 0.6667, 0.1134], ["Si", 0.5, 0.1667, 0.1134], ["Si", 0.6667, 0.5, 0.1134], ["Si", 0.8333, 0.8333, 0.1134], ["Si", 0.6667, 1.0, 0.1134], ["Si", 0.8333, 0.3333, 0.1134], ["Si", 0.0, 0.6667, 0.1134], ["Si", 0.0, 0.1667, 0.1134], ["C", 0.1667, 0.6667, 0.1276], ["C", 0.3333, 0.0, 0.1276], ["C", 0.1667, 0.1667, 0.1276], ["C", 0.3333, 0.5, 0.1276], ["C", 0.5, 0.8333, 0.1276], ["C", 0.5, 0.3333, 0.1276], ["C", 0.6667, 0.6667, 0.1276], ["C", 0.8333, 0.0, 0.1276], ["C", 0.6667, 0.1667, 0.1276], ["C", 0.8333, 0.5, 0.1276], ["C", 0.0, 0.8333, 0.1276], ["C", 0.0, 0.3333, 0.1276], ["Si", 0.1667, 0.6667, 0.1701], ["Si", 0.3333, 0.0, 0.1701], ["Si", 0.1667, 0.1667, 0.1701], ["Si", 0.3333, 0.5, 0.1701], ["Si", 0.5, 0.8333, 0.1701], ["Si", 0.5, 0.3333, 0.1701], ["Si", 0.6667, 0.6667, 0.1701], ["Si", 0.8333, 0.0, 0.1701], ["Si", 0.6667, 0.1667, 0.1701], ["Si", 0.8333, 0.5, 0.1701], ["Si", 0.0, 0.8333, 0.1701], ["Si", 0.0, 0.3333, 0.1701], ["C", 1.0, 0.5, 0.1841], ["C", 0.1667, 0.8333, 0.1841], ["C", 0.0, 0.0, 0.1841], ["C", 0.1667, 0.3333, 0.1841], ["C", 0.3333, 0.6667, 0.1841], ["C", 0.3333, 0.1667, 0.1841], ["C", 0.5, 0.5, 0.1841], ["C", 0.6667, 0.8333, 0.1841], ["C", 0.5, 1.0, 0.1841], ["C", 0.6667, 0.3333, 0.1841], ["C", 0.8333, 0.6667, 0.1841], ["C", 0.8333, 0.1667, 0.1841], ["Si", 1.0, 0.5, 0.2268], ["Si", 0.1667, 0.8333, 0.2268], ["Si", 0.0, 0.0, 0.2268], ["Si", 0.1667, 0.3333, 0.2268], ["Si", 0.3333, 0.6667, 0.2268], ["Si", 0.3333, 0.1667, 0.2268], ["Si", 0.5, 0.5, 0.2268], ["Si", 0.6667, 0.8333, 0.2268], ["Si", 0.5, 1.0, 0.2268], ["Si", 0.6667, 0.3333, 0.2268], ["Si", 0.8333, 0.6667, 0.2268], ["Si", 0.8333, 0.1667, 0.2268], ["C", 0.1667, 0.6667, 0.241], ["C", 0.3333, 0.0, 0.241], ["C", 0.1667, 0.1667, 0.241], ["C", 0.3333, 0.5, 0.241], ["C", 0.5, 0.8333, 0.241], ["C", 0.5, 0.3333, 0.241], ["C", 0.6667, 0.6667, 0.241], ["C", 0.8333, 0.0, 0.241], ["C", 0.6667, 0.1667, 0.241], ["C", 0.8333, 0.5, 0.241], ["C", 0.0, 0.8333, 0.241], ["C", 0.0, 0.3333, 0.241], ["H", 0.1667, 0.6667, 0.2651], ["H", 0.3333, 0.0, 0.2651], ["H", 0.1667, 0.1667, 0.2651], ["H", 0.3333, 0.5, 0.2651], ["H", 0.5, 0.8333, 0.2651], ["H", 0.5, 0.3333, 0.2651], ["H", 0.6667, 0.6667, 0.2651], ["H", 0.8333, 0.0, 0.2651], ["H", 0.6667, 0.1667, 0.2651], ["H", 0.8333, 0.5, 0.2651], ["H", 0.0, 0.8333, 0.2651], ["H", 0.0, 0.3333, 0.2651], ["Dy", 0.6693, 0.0127, 0.6857], ["O", 0.7091, 0.9857, 0.7752], ["O", 0.6653, 0.3268, 0.6548], ["O", 0.1708, 0.8372, 0.6542], ["Hf", 0.9558, 0.1756, 0.9318], ["O", 0.4113, 0.6698, 0.7917], ["O", 0.4965, 0.5049, 0.6557], ["Dy", 0.996, 0.3859, 0.856], ["O", 0.9114, 0.8445, 0.8333], ["O", 0.9855, 0.4855, 0.656], ["O", 0.3278, 0.4298, 0.8919], ["O", 0.0824, 0.216, 0.7704], ["Hf", 0.0465, 0.7832, 0.8562], ["O", 0.0578, 0.7125, 0.8097], ["Dy", 0.407, 0.0413, 0.8668], ["O", 0.0727, 0.1327, 0.7144], ["Dy", 0.233, 0.4415, 0.7986], ["O", 0.6869, 0.5081, 0.7053], ["O", 0.8161, 0.158, 0.9642], ["O", 0.3282, 0.6624, 0.6524], ["Dy", 0.5707, 0.9177, 0.9354], ["O", 0.6491, 0.4087, 0.9122], ["O", 0.3942, 0.3846, 0.7725], ["Dy", 0.0661, 0.0674, 0.8117], ["O", 0.4802, 0.7098, 0.9114], ["O", 0.5479, 0.0802, 0.9061], ["Dy", 0.1298, 0.9767, 0.9313], ["O", 0.9747, 0.3507, 0.9085], ["O", 0.6662, 0.8437, 0.6531], ["Dy", 0.7189, 0.7584, 0.8033], ["O", 0.6719, 0.8188, 0.9629], ["Dy", 0.9993, 0.2972, 0.6858], ["O", 0.7614, 0.3053, 0.8377], ["Dy", 0.4463, 0.2662, 0.8081], ["O", 0.3209, 0.1588, 0.6537], ["O", 0.6707, 0.5228, 0.8112], ["Dy", 0.9175, 0.582, 0.6923], ["O", 0.2407, 0.5565, 0.8425], ["Dy", 0.2963, 0.7726, 0.8137], ["O", 0.4735, 0.6971, 0.7031], ["Hf", 0.8873, 0.0541, 0.7454], ["O", 0.246, 0.2867, 0.8296], ["Hf", 0.3274, 0.513, 0.6836], ["O", 0.9163, 0.1246, 0.8409], ["Dy", 0.7037, 0.0814, 0.8199], ["O", 0.0748, 0.1344, 0.8999], ["O", 0.4673, 0.0246, 0.8183], ["Hf", 0.25, 0.2273, 0.7442], ["O", 0.3516, 0.7015, 0.9633], ["O", 0.6679, 0.6526, 0.8783], ["Dy", 0.0652, 0.7991, 0.7618], ["O", 0.995, 0.0215, 0.9615], ["O", 0.933, 0.5641, 0.8681], ["Dy", 0.4424, 0.0582, 0.7548], ["O", 0.025, 0.5056, 0.9643], ["O", 0.9803, 0.8322, 0.8951], ["O", 0.7832, 0.0082, 0.9117], ["O", 0.6828, 0.3339, 0.9638], ["Dy", 0.457, 0.6436, 0.8661], ["Dy", 0.8439, 0.9286, 0.873], ["Dy", 0.6896, 0.4636, 0.8634], ["O", 0.8346, 0.1817, 0.7191], ["O", 0.1619, 0.5204, 0.703], ["O", 0.8389, 0.6731, 0.6562], ["O", 0.292, 0.83, 0.7652], ["O", 0.4902, 0.9504, 0.7184], ["O", 0.4836, 0.978, 0.6552], ["Dy", 0.5134, 0.7849, 0.75], ["O", 0.4793, 0.5006, 0.9604], ["Dy", 0.3045, 0.7984, 0.6877], ["Dy", 0.6573, 0.6434, 0.93], ["O", 0.9379, 0.916, 0.7721], ["O", 0.1806, 0.3455, 0.654], ["Dy", 0.862, 0.4732, 0.7981], ["O", 0.1628, 0.8429, 0.962], ["O", 0.3665, 0.3874, 0.7116], ["O", 0.3473, 0.1309, 0.7179], ["O", 0.0148, 0.407, 0.8048], ["Dy", 0.8748, 0.4803, 0.9317], ["Dy", 0.6325, 0.4878, 0.7531], ["O", 0.6057, 0.2773, 0.7731], ["O", 0.8821, 0.5773, 0.7538], ["Dy", 0.291, 0.5142, 0.9363], ["Hf", 0.5116, 0.2053, 0.9345], ["O", 0.8269, 0.6462, 0.9601], ["O", 0.4685, 0.2776, 0.8568], ["O", 0.8325, 0.1658, 0.6533], ["O", 0.2486, 0.8156, 0.8617], ["O", 0.3306, 0.1321, 0.905], ["O", 0.0907, 0.7958, 0.7106], ["O", 0.7649, 0.9044, 0.7143], ["O", 0.6471, 0.6893, 0.7573], ["Dy", 0.4963, 0.3102, 0.6832], ["Dy", 0.6845, 0.7082, 0.6872], ["O", 0.5016, 0.0375, 0.9645], ["O", 0.3375, 0.1672, 0.9623], ["O", 0.1879, 0.0278, 0.8496], ["O", 0.1422, 0.318, 0.9617], ["Hf", 0.2617, 0.2347, 0.8745], ["Dy", 0.1401, 0.0018, 0.6839], ["O", 0.6344, 0.8558, 0.8405], ["O", 0.9913, 0.0011, 0.6531], ["O", 0.2614, 0.0892, 0.7769]]}, "structure_after_r2scan": {"lattice_angstrom": [[9.228, 5.328, 0.0], [-9.228, 5.328, 0.0], [0.0, 0.0, 44.408]], "sites_fractional": [["Si", 0.9963, 0.4959, 0.6187], ["Si", 0.1662, 0.8327, 0.6172], ["Si", 0.9961, 0.9993, 0.617], ["Si", 0.1682, 0.3331, 0.6167], ["Si", 0.3318, 0.6659, 0.6157], ["Si", 0.3293, 0.1634, 0.6167], ["Si", 0.4999, 0.5007, 0.6175], ["Si", 0.6656, 0.8349, 0.6165], ["Si", 0.4958, 0.9955, 0.6183], ["Si", 0.667, 0.3307, 0.6184], ["Si", 0.8356, 0.6679, 0.6185], ["Si", 0.8315, 0.165, 0.6165], ["C", 0.1632, 0.6641, 0.6035], ["C", 0.3325, 0.9989, 0.6031], ["C", 0.1648, 0.1659, 0.6029], ["C", 0.3341, 0.4997, 0.6028], ["C", 0.4983, 0.8324, 0.6026], ["C", 0.499, 0.3327, 0.6042], ["C", 0.6674, 0.6667, 0.6041], ["C", 0.8315, 0.9995, 0.6023], ["C", 0.6637, 0.1637, 0.6037], ["C", 0.8324, 0.4995, 0.6041], ["C", 0.9995, 0.833, 0.6034], ["C", 0.0001, 0.3326, 0.6035], ["Si", 0.1654, 0.6659, 0.5607], ["Si", 0.3334, 0.9997, 0.5606], ["Si", 0.1661, 0.1664, 0.5604], ["Si", 0.3336, 0.4998, 0.5603], ["Si", 0.4998, 0.8336, 0.5603], ["Si", 0.4999, 0.3333, 0.5609], ["Si", 0.6669, 0.6664, 0.5608], ["Si", 0.833, 0.9999, 0.5602], ["Si", 0.6656, 0.1657, 0.5609], ["Si", 0.8334, 0.5001, 0.5611], ["Si", 0.9998, 0.833, 0.5607], ["Si", 0.0, 0.3333, 0.5607], ["C", 0.1667, 0.5, 0.5464], ["C", 0.3333, 0.8333, 0.5464], ["C", 0.1667, 1.0, 0.5464], ["C", 0.3333, 0.3333, 0.5464], ["C", 0.5, 0.6667, 0.5464], ["C", 0.5, 0.1667, 0.5464], ["C", 0.6667, 0.5, 0.5464], ["C", 0.8333, 0.8333, 0.5464], ["C", 0.6667, 1.0, 0.5464], ["C", 0.8333, 0.3333, 0.5464], ["C", 0.0, 0.6667, 0.5464], ["C", 0.0, 0.1667, 0.5464], ["Si", 0.1667, 0.5, 0.5037], ["Si", 0.3333, 0.8333, 0.5037], ["Si", 0.1667, 1.0, 0.5037], ["Si", 0.3333, 0.3333, 0.5037], ["Si", 0.5, 0.6667, 0.5037], ["Si", 0.5, 0.1667, 0.5037], ["Si", 0.6667, 0.5, 0.5037], ["Si", 0.8333, 0.8333, 0.5037], ["Si", 0.6667, 1.0, 0.5037], ["Si", 0.8333, 0.3333, 0.5037], ["Si", 0.0, 0.6667, 0.5037], ["Si", 0.0, 0.1667, 0.5037], ["C", 0.1667, 0.6667, 0.4895], ["C", 0.3333, 0.0, 0.4895], ["C", 0.1667, 0.1667, 0.4895], ["C", 0.3333, 0.5, 0.4895], ["C", 0.5, 0.8333, 0.4895], ["C", 0.5, 0.3333, 0.4895], ["C", 0.6667, 0.6667, 0.4895], ["C", 0.8333, 0.0, 0.4895], ["C", 0.6667, 0.1667, 0.4895], ["C", 0.8333, 0.5, 0.4895], ["C", 0.0, 0.8333, 0.4895], ["C", 0.0, 0.3333, 0.4895], ["Si", 0.1667, 0.6667, 0.447], ["Si", 0.3333, 0.0, 0.447], ["Si", 0.1667, 0.1667, 0.447], ["Si", 0.3333, 0.5, 0.447], ["Si", 0.5, 0.8333, 0.447], ["Si", 0.5, 0.3333, 0.447], ["Si", 0.6667, 0.6667, 0.447], ["Si", 0.8333, 0.0, 0.447], ["Si", 0.6667, 0.1667, 0.447], ["Si", 0.8333, 0.5, 0.447], ["Si", 0.0, 0.8333, 0.447], ["Si", 0.0, 0.3333, 0.447], ["C", 1.0, 0.5, 0.433], ["C", 0.1667, 0.8333, 0.433], ["C", 0.0, 0.0, 0.433], ["C", 0.1667, 0.3333, 0.433], ["C", 0.3333, 0.6667, 0.433], ["C", 0.3333, 0.1667, 0.433], ["C", 0.5, 0.5, 0.433], ["C", 0.6667, 0.8333, 0.433], ["C", 0.5, 1.0, 0.433], ["C", 0.6667, 0.3333, 0.433], ["C", 0.8333, 0.6667, 0.433], ["C", 0.8333, 0.1667, 0.433], ["Si", 1.0, 0.5, 0.3903], ["Si", 0.1667, 0.8333, 0.3903], ["Si", 0.0, 0.0, 0.3903], ["Si", 0.1667, 0.3333, 0.3903], ["Si", 0.3333, 0.6667, 0.3903], ["Si", 0.3333, 0.1667, 0.3903], ["Si", 0.5, 0.5, 0.3903], ["Si", 0.6667, 0.8333, 0.3903], ["Si", 0.5, 1.0, 0.3903], ["Si", 0.6667, 0.3333, 0.3903], ["Si", 0.8333, 0.6667, 0.3903], ["Si", 0.8333, 0.1667, 0.3903], ["C", 0.1667, 0.6667, 0.3761], ["C", 0.3333, 0.0, 0.3761], ["C", 0.1667, 0.1667, 0.3761], ["C", 0.3333, 0.5, 0.3761], ["C", 0.5, 0.8333, 0.3761], ["C", 0.5, 0.3333, 0.3761], ["C", 0.6667, 0.6667, 0.3761], ["C", 0.8333, 0.0, 0.3761], ["C", 0.6667, 0.1667, 0.3761], ["C", 0.8333, 0.5, 0.3761], ["C", 0.0, 0.8333, 0.3761], ["C", 0.0, 0.3333, 0.3761], ["H", 0.1667, 0.6667, 0.352], ["H", 0.3333, 0.0, 0.352], ["H", 0.1667, 0.1667, 0.352], ["H", 0.3333, 0.5, 0.352], ["H", 0.5, 0.8333, 0.352], ["H", 0.5, 0.3333, 0.352], ["H", 0.6667, 0.6667, 0.352], ["H", 0.8333, 0.0, 0.352], ["H", 0.6667, 0.1667, 0.352], ["H", 0.8333, 0.5, 0.352], ["H", 0.0, 0.8333, 0.352], ["H", 0.0, 0.3333, 0.352], ["Si", 0.0063, 0.502, 0.0008], ["Si", 0.1651, 0.834, 0.9986], ["Si", 0.9971, 0.0024, 0.9989], ["Si", 0.1596, 0.3289, 0.9996], ["Si", 0.3355, 0.6764, 0.9997], ["Si", 0.3328, 0.1662, 0.9996], ["Si", 0.4938, 0.4987, 0.9983], ["Si", 0.6684, 0.8302, 0.9998], ["Si", 0.4984, 0.0075, 0.0012], ["Si", 0.6716, 0.3351, 0.0009], ["Si", 0.833, 0.6631, 0.9979], ["Si", 0.8282, 0.1651, 0.001], ["C", 0.1686, 0.6709, 0.0144], ["C", 0.33, 0.0001, 0.0145], ["C", 0.1663, 0.1666, 0.0135], ["C", 0.3289, 0.5007, 0.0125], ["C", 0.5042, 0.8394, 0.0135], ["C", 0.5005, 0.3349, 0.0128], ["C", 0.6647, 0.6621, 0.013], ["C", 0.8318, 0.9993, 0.0141], ["C", 0.666, 0.1686, 0.0155], ["C", 0.8371, 0.5018, 0.0139], ["C", 0.9966, 0.8335, 0.0123], ["C", 0.9973, 0.331, 0.0146], ["Si", 0.1672, 0.6678, 0.0566], ["Si", 0.3322, 0.9996, 0.0566], ["Si", 0.1665, 0.1663, 0.0563], ["Si", 0.3321, 0.4999, 0.056], ["Si", 0.501, 0.8348, 0.0564], ["Si", 0.5001, 0.3338, 0.0561], ["Si", 0.6664, 0.6653, 0.056], ["Si", 0.8331, 0.9995, 0.0565], ["Si", 0.6667, 0.1669, 0.0573], ["Si", 0.8341, 0.5006, 0.0565], ["Si", 0.999, 0.8331, 0.0557], ["Si", 0.9995, 0.3326, 0.0568], ["C", 0.1667, 0.5, 0.0708], ["C", 0.3333, 0.8333, 0.0708], ["C", 0.1667, 1.0, 0.0708], ["C", 0.3333, 0.3333, 0.0708], ["C", 0.5, 0.6667, 0.0708], ["C", 0.5, 0.1667, 0.0708], ["C", 0.6667, 0.5, 0.0708], ["C", 0.8333, 0.8333, 0.0708], ["C", 0.6667, 1.0, 0.0708], ["C", 0.8333, 0.3333, 0.0708], ["C", 0.0, 0.6667, 0.0708], ["C", 0.0, 0.1667, 0.0708], ["Si", 0.1667, 0.5, 0.1134], ["Si", 0.3333, 0.8333, 0.1134], ["Si", 0.1667, 1.0, 0.1134], ["Si", 0.3333, 0.3333, 0.1134], ["Si", 0.5, 0.6667, 0.1134], ["Si", 0.5, 0.1667, 0.1134], ["Si", 0.6667, 0.5, 0.1134], ["Si", 0.8333, 0.8333, 0.1134], ["Si", 0.6667, 1.0, 0.1134], ["Si", 0.8333, 0.3333, 0.1134], ["Si", 0.0, 0.6667, 0.1134], ["Si", 0.0, 0.1667, 0.1134], ["C", 0.1667, 0.6667, 0.1276], ["C", 0.3333, 0.0, 0.1276], ["C", 0.1667, 0.1667, 0.1276], ["C", 0.3333, 0.5, 0.1276], ["C", 0.5, 0.8333, 0.1276], ["C", 0.5, 0.3333, 0.1276], ["C", 0.6667, 0.6667, 0.1276], ["C", 0.8333, 0.0, 0.1276], ["C", 0.6667, 0.1667, 0.1276], ["C", 0.8333, 0.5, 0.1276], ["C", 0.0, 0.8333, 0.1276], ["C", 0.0, 0.3333, 0.1276], ["Si", 0.1667, 0.6667, 0.1701], ["Si", 0.3333, 0.0, 0.1701], ["Si", 0.1667, 0.1667, 0.1701], ["Si", 0.3333, 0.5, 0.1701], ["Si", 0.5, 0.8333, 0.1701], ["Si", 0.5, 0.3333, 0.1701], ["Si", 0.6667, 0.6667, 0.1701], ["Si", 0.8333, 0.0, 0.1701], ["Si", 0.6667, 0.1667, 0.1701], ["Si", 0.8333, 0.5, 0.1701], ["Si", 0.0, 0.8333, 0.1701], ["Si", 0.0, 0.3333, 0.1701], ["C", 1.0, 0.5, 0.1841], ["C", 0.1667, 0.8333, 0.1841], ["C", 0.0, 0.0, 0.1841], ["C", 0.1667, 0.3333, 0.1841], ["C", 0.3333, 0.6667, 0.1841], ["C", 0.3333, 0.1667, 0.1841], ["C", 0.5, 0.5, 0.1841], ["C", 0.6667, 0.8333, 0.1841], ["C", 0.5, 1.0, 0.1841], ["C", 0.6667, 0.3333, 0.1841], ["C", 0.8333, 0.6667, 0.1841], ["C", 0.8333, 0.1667, 0.1841], ["Si", 1.0, 0.5, 0.2268], ["Si", 0.1667, 0.8333, 0.2268], ["Si", 0.0, 0.0, 0.2268], ["Si", 0.1667, 0.3333, 0.2268], ["Si", 0.3333, 0.6667, 0.2268], ["Si", 0.3333, 0.1667, 0.2268], ["Si", 0.5, 0.5, 0.2268], ["Si", 0.6667, 0.8333, 0.2268], ["Si", 0.5, 1.0, 0.2268], ["Si", 0.6667, 0.3333, 0.2268], ["Si", 0.8333, 0.6667, 0.2268], ["Si", 0.8333, 0.1667, 0.2268], ["C", 0.1667, 0.6667, 0.241], ["C", 0.3333, 0.0, 0.241], ["C", 0.1667, 0.1667, 0.241], ["C", 0.3333, 0.5, 0.241], ["C", 0.5, 0.8333, 0.241], ["C", 0.5, 0.3333, 0.241], ["C", 0.6667, 0.6667, 0.241], ["C", 0.8333, 0.0, 0.241], ["C", 0.6667, 0.1667, 0.241], ["C", 0.8333, 0.5, 0.241], ["C", 0.0, 0.8333, 0.241], ["C", 0.0, 0.3333, 0.241], ["H", 0.1667, 0.6667, 0.2651], ["H", 0.3333, 0.0, 0.2651], ["H", 0.1667, 0.1667, 0.2651], ["H", 0.3333, 0.5, 0.2651], ["H", 0.5, 0.8333, 0.2651], ["H", 0.5, 0.3333, 0.2651], ["H", 0.6667, 0.6667, 0.2651], ["H", 0.8333, 0.0, 0.2651], ["H", 0.6667, 0.1667, 0.2651], ["H", 0.8333, 0.5, 0.2651], ["H", 0.0, 0.8333, 0.2651], ["H", 0.0, 0.3333, 0.2651], ["Dy", 0.6718, 0.0093, 0.6856], ["O", 0.712, 0.9836, 0.7755], ["O", 0.6658, 0.3271, 0.655], ["O", 0.171, 0.8356, 0.6543], ["Hf", 0.9578, 0.1735, 0.9322], ["O", 0.4155, 0.6685, 0.7924], ["O", 0.4968, 0.5037, 0.6559], ["Dy", 0.999, 0.3866, 0.8565], ["O", 0.9154, 0.8423, 0.8334], ["O", 0.986, 0.4833, 0.656], ["O", 0.3335, 0.4297, 0.8919], ["O", 0.0854, 0.2143, 0.7708], ["Hf", 0.0515, 0.7828, 0.8564], ["O", 0.0615, 0.71, 0.8099], ["Dy", 0.4122, 0.0418, 0.8668], ["O", 0.0744, 0.1285, 0.7149], ["Dy", 0.2344, 0.439, 0.7991], ["O", 0.6892, 0.507, 0.7052], ["O", 0.8172, 0.1565, 0.9641], ["O", 0.3296, 0.6625, 0.6526], ["Dy", 0.5724, 0.9157, 0.9353], ["O", 0.647, 0.4074, 0.9124], ["O", 0.3974, 0.3825, 0.7726], ["Dy", 0.0695, 0.0658, 0.812], ["O", 0.4797, 0.7085, 0.9111], ["O", 0.5526, 0.0813, 0.9061], ["Dy", 0.1322, 0.9755, 0.9318], ["O", 0.9793, 0.3507, 0.909], ["O", 0.6668, 0.8417, 0.6533], ["Dy", 0.7216, 0.757, 0.8036], ["O", 0.672, 0.8168, 0.9629], ["Dy", 0.9995, 0.2971, 0.6855], ["O", 0.765, 0.3041, 0.8385], ["Dy", 0.45, 0.2657, 0.8081], ["O", 0.3209, 0.1579, 0.6538], ["O", 0.6727, 0.522, 0.8123], ["Dy", 0.9204, 0.5832, 0.6914], ["O", 0.2415, 0.5535, 0.8426], ["Dy", 0.2998, 0.7716, 0.814], ["O", 0.4761, 0.6959, 0.7034], ["Hf", 0.8906, 0.0521, 0.7453], ["O", 0.2511, 0.2861, 0.8297], ["Hf", 0.3279, 0.5128, 0.6836], ["O", 0.9205, 0.122, 0.8409], ["Dy", 0.7089, 0.0806, 0.8201], ["O", 0.0785, 0.1344, 0.9001], ["O", 0.4712, 0.0222, 0.8183], ["Hf", 0.2527, 0.2254, 0.7443], ["O", 0.3505, 0.6974, 0.9632], ["O", 0.6712, 0.6533, 0.8787], ["Dy", 0.0676, 0.7971, 0.7619], ["O", 0.9969, 0.0201, 0.9616], ["O", 0.9368, 0.5629, 0.8688], ["Dy", 0.446, 0.0569, 0.755], ["O", 0.0224, 0.5037, 0.9645], ["O", 0.9851, 0.8322, 0.895], ["O", 0.7856, 0.0046, 0.9121], ["O", 0.6833, 0.3324, 0.9638], ["Dy", 0.4606, 0.6432, 0.8662], ["Dy", 0.8468, 0.926, 0.8733], ["Dy", 0.6928, 0.4636, 0.8639], ["O", 0.8364, 0.1786, 0.7193], ["O", 0.1629, 0.5205, 0.703], ["O", 0.8404, 0.6733, 0.6562], ["O", 0.2952, 0.8285, 0.7656], ["O", 0.4934, 0.9498, 0.7186], ["O", 0.4854, 0.9778, 0.6555], ["Dy", 0.5176, 0.7846, 0.7504], ["O", 0.477, 0.4989, 0.9605], ["Dy", 0.3081, 0.8, 0.6873], ["Dy", 0.656, 0.6402, 0.9305], ["O", 0.9395, 0.9133, 0.7727], ["O", 0.181, 0.3447, 0.6542], ["Dy", 0.8631, 0.4706, 0.7982], ["O", 0.1624, 0.8403, 0.9622], ["O", 0.3643, 0.3857, 0.7117], ["O", 0.3529, 0.1318, 0.7183], ["O", 0.0158, 0.4039, 0.8051], ["Dy", 0.8742, 0.4778, 0.9319], ["Dy", 0.6356, 0.4859, 0.753], ["O", 0.611, 0.2774, 0.7736], ["O", 0.8829, 0.5781, 0.7544], ["Dy", 0.2894, 0.5113, 0.936], ["Hf", 0.5121, 0.2023, 0.935], ["O", 0.8256, 0.6438, 0.9602], ["O", 0.4721, 0.2769, 0.8568], ["O", 0.8322, 0.1649, 0.6535], ["O", 0.2534, 0.8146, 0.8622], ["O", 0.3328, 0.1294, 0.9049], ["O", 0.0933, 0.7948, 0.7108], ["O", 0.7671, 0.9012, 0.7146], ["O", 0.6495, 0.6872, 0.7577], ["Dy", 0.4965, 0.3108, 0.6829], ["Dy", 0.6854, 0.7058, 0.687], ["O", 0.5016, 0.0345, 0.9644], ["O", 0.3375, 0.1646, 0.9623], ["O", 0.193, 0.0269, 0.8495], ["O", 0.1428, 0.317, 0.962], ["Hf", 0.2656, 0.2338, 0.8748], ["Dy", 0.1422, 0.0009, 0.6836], ["O", 0.6399, 0.8571, 0.841], ["O", 0.9926, 0.0011, 0.6534], ["O", 0.2639, 0.0874, 0.7772]]}, "definitions": "The barrier for holes is the channel's valence edge less the insulator's, and that for electrons is the insulator's conduction edge less the channel's. By our own rule, the glass's valence edge passes over one filled level for every 20 anions, which in oxides usually puts it 0.2 to 0.7 eV under the highest, and with nitrogen can put it further. Its conduction edge passes over up to as many empty levels that are spread over fewer than ten atoms.", "notes_on_the_results": {"caveats": ["Half or more of this design's stacks partly crystallised, so its mean barriers aren't those of a wholly amorphous insulator."]}, "run_times": ["r²SCAN and HSE06 on the channel's crystal in our DFT code (8 atoms): 8 s on 16 vCPUs (Intel Xeon).", "melt, quench and vibrations of the glass with PET-MAD, 6 runs (104 atoms): 1,430 to 1,929 s each on 4 vCPUs (AMD EPYC).", "r²SCAN relaxation of the glass in our DFT code, 6 runs (104 atoms): 166 to 786 s each on 16 vCPUs (AMD EPYC, Intel Xeon).", "levels of the glass in our DFT code, once with HSE06 and twice with dielectric-dependent PBE0, 6 runs (104 atoms): 301 to 602 s each on 16 vCPUs (AMD EPYC, Intel Xeon).", "melt and quench of the insulator on the channel with PET-MAD, 10 runs (271 atoms): 616 to 1,399 s each on 16 vCPUs (AMD EPYC, Intel Xeon).", "r²SCAN relaxation of the stack in our DFT code, 10 runs (367 atoms): 161 to 451 s each on 16 vCPUs (AMD EPYC)."]}